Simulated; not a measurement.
{"subject": "Diffusion of Si in place of Ti, with one Ti vacancy, along the Σ11 (113)[1-10] symmetric tilt boundary of TiN (rock salt)", "series": ["Vacancies, alone or with a guest, diffusing along the Σ11 (113)[1-10] symmetric tilt boundary of TiN (rock salt), in which the moving element changes", "Diffusion of Si in place of Ti, with one Ti vacancy, along grain boundaries of TiN (rock salt), in which the boundary changes"], "method": "Plane-wave PAW r²SCAN, at a cutoff of 510 eV, with no spin–orbit coupling, zero-point energy, tunnelling or entropy. The periodic cell has 200 sites and one defect, 9.0 Å from its images. Its size is fixed, as are the atoms at its second boundary, 13.8 Å away. The perfect crystal's cell has 128 sites, and meshes that are about as dense. A learned potential proposed the defect's forms and the hops between them, some of several atoms at once, within about 4.5 Å of the boundary. An optimiser of ours then relaxed on r²SCAN's forces the forms that might be lowest, and the forms and saddles of the lowest routes, aiming at 0.03 eV/Å, on 6 k-points and with a Gaussian smearing of 0.25 eV. Those runs had no spin. It passed by those of the host's hops that the potential, corrected by the case's DFT results, put about 0.3 eV or more under their route's top. For some lesser hop it found only a path that stays under the route's top, and no saddle. Hops in which atoms pass from site to site in a ring round the cell were left out. Each relaxed hop was traced from end to end, in steps that move no atom by more than about 1 Å, so a short one may have no points but its ends and its top. No frequencies were calculated. Each energy is a single point on 27 k-points, with a search for lower electronic states, extrapolated from a smearing of 0.15 eV. There the program solves a few k-points and interpolates to the rest, and the search's trials take a coarser mesh. The other methods are such single points on r²SCAN's deciding structures, on 27 k-points, scaled to their own volume of TiN: PBEsol (480 eV, lengths × 0.9931) and RPBE (480 eV, lengths × 1.01). Lengths, charges and moments are r²SCAN's. A route is a chain of hops that carries Si on without end, at least partly along the named direction, and its migration barrier is its highest point over that defect's lowest form. A guest and its vacancy or extra atom travel together, within about half the cell's width, so routes on which they part are left out. Of the host's atoms only Ti was sent from site to site, so forms and routes with antisites weren't sought, though any that turned up count. They could raise or lower the barrier. Each migration barrier counts from the lowest state in its own cell, so where the boundary binds the mover it can have a higher one than the crystal and still carry more.", "known_errors": "In random cases without a gap, a second search, twice as hard and on another potential, changed the easiest direction's value by 0.03 eV on average (2% of the mean value), and by over 0.1 eV in 4 of 32, and the other direction's by 0.02 eV on average (1% of the mean value), and by over 0.1 eV in 3 of 32. In tests, mostly of metals' grain boundaries, a new search in a cell of about twice the area changed the easiest direction's value by 0.15 eV on average (8% of the mean value), and by over 0.1 eV in 7 of 12, and the other direction's by 0.13 eV on average (6% of the mean value), and by over 0.1 eV in 3 of 11. One ordered boundary or interface at 0 K isn't a real one, which is more disordered and has many routes.", "lab_check": "Too few measurements could be compared to pass or fail our migration barriers in conducting compounds. The mean error of r²SCAN was 1.56 eV for 3 loosely measured activation energies of guests in films of TiN (205% of their size, with all of ours too high). Such measurements disagree widely, and a film may have open gaps between its grains.", "clean_boundary": {"method": "r²SCAN", "crystal": "rock salt", "sigma": 11, "disorientation_deg": 50.48, "energy_J_m2": 2.696, "excess_volume_A": 1.03, "roomiest_hole_radius_A": 2.31, "roomiest_hole_radius_in_the_bulk_A": 1.83, "repeat_in_coincidence_cells": 1, "found_by": "A search of 621 trials on interatomic potentials, ranked by the learned PET-MAD, varied the grains' slide, the boundary's number of atoms and its repeat, at the crystal's composition. r²SCAN relaxed the lowest candidates, and this is the lowest of those that ended soundly, or the simplest that ties with it."}, "doubts": ["Some of these results are doubtful; see the notes after them."], "in_the_perfect_crystal": [{"defect": "Si in place of Ti, with one Ti vacancy", "searched": {"PET-MAD": {"starts": 20, "forms": 7, "paths": 37}, "r²SCAN": {"forms": 3, "paths": 2}}, "forms": [{"form": "A", "Si": {"neighbours_A": {"N": [1.85, 1.93, 1.97, 1.98, 1.98, 1.98]}, "next_atom_beyond_those_A": 3.0, "Voronoi_volume_A3": 7.4, "from_the_nearest_Ti_site_A": 0.01, "Bader_charge_e": 3.08}, "emptiest_Ti_site_before_it_was_emptied": {"neighbours_A": {"N": [2.12, 2.12, 2.12, 2.12, 2.12, 2.12]}, "next_atom_beyond_those_A": 2.99, "Voronoi_volume_A3": 9.5}, "nearest_atom_to_that_site_now_A": 2.16, "Si_to_that_A": 4.23, "over_the_lowest_form_eV": {"r²SCAN": 0.0}}, {"form": "B", "Si": {"neighbours_A": {"N": [1.86, 1.86, 1.95, 1.95, 2.11, 2.14]}, "next_atom_beyond_those_A": 2.9, "Voronoi_volume_A3": 7.7, "from_the_nearest_Ti_site_A": 0.18, "Bader_charge_e": 3.04}, "emptiest_Ti_site_before_it_was_emptied": {"neighbours_A": {"N": [2.12, 2.12, 2.12, 2.12, 2.12, 2.12]}, "next_atom_beyond_those_A": 2.99, "Voronoi_volume_A3": 9.5}, "nearest_atom_to_that_site_now_A": 2.17, "Si_to_that_A": 2.82, "over_the_lowest_form_eV": {"r²SCAN": 0.41}}], "main_hops": [{"hop": 1, "between_forms": ["B", "B"], "atoms_that_move_A": [["Ti", 2.9]], "Ti_at_the_top": {"neighbours_A": {"N": [1.83, 1.94, 2.07, 2.07]}, "next_atom_beyond_those_A": 2.4, "Voronoi_volume_A3": 10.8, "Bader_charge_e": 1.82}, "top_over_its_two_ends_eV": {"r²SCAN": [3.29, 3.29]}, "top_over_the_lowest_form_eV": {"r²SCAN": 3.7}}], "lowest_route_in_any_direction": {"hops_in_a_repeat": 5, "repeat_A": 3.0, "highest_hop": 1, "migration_barrier_eV": {"r²SCAN": 3.7, "PBEsol": 3.97, "RPBE": 3.32}}}], "at_the_boundary": [{"defect": "Si in place of Ti, with one Ti vacancy", "searched": {"PET-MAD": {"starts": 104, "forms": 121, "paths": 711}, "r²SCAN": {"forms": 23, "paths": 20, "further_tops_looked_at": 9}}, "forms": [{"form": "A", "Si": {"height_A": 0.44, "neighbours_A": {"N": [1.82, 1.82, 1.83]}, "next_atom_beyond_those_A": 2.55, "Voronoi_volume_A3": 12.4, "from_the_nearest_Ti_site_A": 1.64, "Bader_charge_e": 1.94}, "emptiest_Ti_site_before_it_was_emptied": {"height_A": 1.03, "neighbours_A": {"N": [1.88, 2.02, 2.02, 2.08]}, "next_atom_beyond_those_A": 2.81, "Voronoi_volume_A3": 12.4}, "nearest_atom_to_that_site_now_A": 1.64, "Si_to_that_A": 1.64, "over_the_lowest_form_eV": {"r²SCAN": 0.0}}, {"form": "B", "Si": {"height_A": 1.02, "neighbours_A": {"N": [1.71, 1.75, 1.8, 1.8]}, "next_atom_beyond_those_A": 2.74, "Voronoi_volume_A3": 9.3, "from_the_nearest_Ti_site_A": 0.18, "Bader_charge_e": 3.09}, "emptiest_Ti_site_before_it_was_emptied": {"height_A": 2.29, "neighbours_A": {"N": [2.01, 2.1, 2.1, 2.12, 2.12]}, "next_atom_beyond_those_A": 2.81, "Voronoi_volume_A3": 11.9}, "nearest_atom_to_that_site_now_A": 2.06, "Si_to_that_A": 4.03, "over_the_lowest_form_eV": {"r²SCAN": 0.35}}, {"form": "C", "Si": {"height_A": 0.35, "neighbours_A": {"N": [1.74, 1.81, 1.86]}, "next_atom_beyond_those_A": 2.62, "Voronoi_volume_A3": 12.3, "from_the_nearest_Ti_site_A": 2.35, "Bader_charge_e": 1.84}, "emptiest_Ti_site_before_it_was_emptied": {"height_A": 1.03, "neighbours_A": {"N": [1.88, 2.02, 2.02, 2.08]}, "next_atom_beyond_those_A": 2.81, "Voronoi_volume_A3": 12.4}, "nearest_atom_to_that_site_now_A": 1.86, "Si_to_that_A": 4.75, "over_the_lowest_form_eV": {"r²SCAN": 0.68}}, {"form": "D", "Si": {"height_A": 0.36, "neighbours_A": {"N": [1.74, 1.81, 1.86]}, "next_atom_beyond_those_A": 2.61, "Voronoi_volume_A3": 12.4, "from_the_nearest_Ti_site_A": 2.37, "Bader_charge_e": 1.84}, "emptiest_Ti_site_before_it_was_emptied": {"height_A": 2.29, "neighbours_A": {"N": [2.01, 2.1, 2.1, 2.12, 2.12]}, "next_atom_beyond_those_A": 2.81, "Voronoi_volume_A3": 11.9}, "nearest_atom_to_that_site_now_A": 2.07, "Si_to_that_A": 4.23, "over_the_lowest_form_eV": {"r²SCAN": 1.0}}, {"form": "E", "Si": {"height_A": 0.52, "neighbours_A": {"N": [1.74, 1.77, 1.88]}, "next_atom_beyond_those_A": 2.5, "Voronoi_volume_A3": 10.9, "from_the_nearest_Ti_site_A": 1.45, "Bader_charge_e": 2.03, "moment_muB": 0.0}, "emptiest_Ti_site_before_it_was_emptied": {"height_A": 2.29, "neighbours_A": {"N": [2.01, 2.1, 2.1, 2.12, 2.12]}, "next_atom_beyond_those_A": 2.81, "Voronoi_volume_A3": 11.9}, "nearest_atom_to_that_site_now_A": 1.97, "Si_to_that_A": 4.24, "host_atoms_well_off_their_sites": 1, "over_the_lowest_form_eV": {"r²SCAN": 1.85}}, {"form": "F", "Si": {"height_A": 1.23, "neighbours_A": {"N": [1.75, 1.76]}, "next_atom_beyond_those_A": 2.77, "Voronoi_volume_A3": 14.1, "from_the_nearest_Ti_site_A": 1.08, "Bader_charge_e": 1.65, "moment_muB": 0.0}, "emptiest_Ti_site_before_it_was_emptied": {"height_A": 1.03, "neighbours_A": {"N": [1.88, 2.02, 2.02, 2.08]}, "next_atom_beyond_those_A": 2.81, "Voronoi_volume_A3": 12.4}, "nearest_atom_to_that_site_now_A": 1.63, "Si_to_that_A": 2.29, "host_atoms_well_off_their_sites": 1, "over_the_lowest_form_eV": {"r²SCAN": 1.93}}, {"form": "G", "Si": {"height_A": 2.39, "neighbours_A": {"N": [1.81, 1.82, 1.91, 1.93, 2.08]}, "next_atom_beyond_those_A": 2.77, "Voronoi_volume_A3": 9.5, "from_the_nearest_Ti_site_A": 0.11, "Bader_charge_e": 2.89}, "emptiest_Ti_site_before_it_was_emptied": {"height_A": 1.03, "neighbours_A": {"N": [1.88, 2.02, 2.02, 2.08]}, "next_atom_beyond_those_A": 2.81, "Voronoi_volume_A3": 12.4}, "nearest_atom_to_that_site_now_A": 1.94, "Si_to_that_A": 4.13, "over_the_lowest_form_eV": {"r²SCAN": 2.11}}], "main_hops": [{"hop": 1, "between_forms": ["B", "E"], "atoms_that_move_A": [["Ti", 1.66], ["Si", 1.45]], "Si_at_the_top": {"height_A": 0.98, "neighbours_A": {"N": [1.71, 1.74, 1.88]}, "next_atom_beyond_those_A": 2.42, "Voronoi_volume_A3": 10.7, "Bader_charge_e": 2.4}, "top_over_its_two_ends_eV": {"r²SCAN": [2.01, 0.51]}, "top_over_the_lowest_form_eV": {"r²SCAN": 2.36}}, {"hop": 2, "between_forms": ["D", "C"], "atoms_that_move_A": [["Ti", 2.41]], "Ti_at_the_top": {"height_A": 1.53, "neighbours_A": {"N": [1.96, 1.99, 2.09]}, "next_atom_beyond_those_A": 2.53, "Voronoi_volume_A3": 13.7, "Bader_charge_e": 1.57}, "top_over_its_two_ends_eV": {"r²SCAN": [1.62, 1.94]}, "top_over_the_lowest_form_eV": {"r²SCAN": 2.62}}, {"hop": 3, "between_forms": ["one that isn't listed", "one that isn't listed"], "atoms_that_move_A": [["Ti", 2.02], ["N", 0.89]], "Ti_at_the_top": {"height_A": 1.32, "neighbours_A": {"N": [1.93, 1.95]}, "next_atom_beyond_those_A": 2.53, "Voronoi_volume_A3": 13.6, "Bader_charge_e": 1.73, "moment_muB": 0.48}, "top_over_the_lowest_form_eV": {"r²SCAN": 2.91}}, {"hop": 4, "between_forms": ["one that isn't listed", "one that isn't listed"], "atoms_that_move_A": [["Ti", 2.13], ["Si", 0.98]], "Si_at_the_top": {"height_A": 1.04, "neighbours_A": {"N": [1.71, 1.76, 1.8, 1.8]}, "next_atom_beyond_those_A": 2.86, "Voronoi_volume_A3": 9.0, "Bader_charge_e": 3.11, "moment_muB": 0.01}, "top_over_the_lowest_form_eV": {"r²SCAN": 2.93}}, {"hop": 5, "between_forms": ["F", "G"], "atoms_that_move_A": [["Ti", 1.68], ["Si", 1.19]], "Si_at_the_top": {"height_A": 2.04, "neighbours_A": {"N": [1.82, 1.82, 1.92]}, "next_atom_beyond_those_A": 2.26, "Voronoi_volume_A3": 11.2, "Bader_charge_e": 2.15, "moment_muB": -0.0}, "top_over_its_two_ends_eV": {"r²SCAN": [1.0, 0.82]}, "top_over_the_lowest_form_eV": {"r²SCAN": 2.93}}], "lowest_route_along_[1-10]": {"hops_in_a_repeat": 16, "repeat_A": {"[1-10]": 2.99, "[33-2]": 0.0}, "highest_hop": 2, "migration_barrier_eV": {"r²SCAN": 2.62, "PBEsol": 2.84, "RPBE": 2.44}}, "lowest_route_along_[33-2]": {"hops_in_a_repeat": 20, "repeat_A": {"[1-10]": 4.49, "[33-2]": 4.96}, "highest_hop": 5, "migration_barrier_eV": {"r²SCAN": 2.93, "PBEsol": 2.93, "RPBE": 2.93}}}], "result": {"in the perfect crystal": {"migration_barrier_eV": {"r²SCAN": 3.7, "PBEsol": 3.97, "RPBE": 3.32}}, "along [1-10]": {"migration_barrier_eV": {"r²SCAN": 2.62, "PBEsol": 2.84, "RPBE": 2.44}}, "along [33-2]": {"migration_barrier_eV": {"r²SCAN": 2.93, "PBEsol": 2.93, "RPBE": 2.93}}, "segregation_energy_eV_negative_if_bound": {"r²SCAN": -2.25, "PBEsol": -2.06, "RPBE": -2.0}, "easiest_top_over_the_lowest_state_in_the_perfect_crystal_eV": {"r²SCAN": 0.37, "PBEsol": 0.78, "RPBE": 0.44}, "easiest_direction_less_the_perfect_crystal_eV": {"r²SCAN": -1.09, "PBEsol": -1.13, "RPBE": -0.88}, "agreement": "The methods agree on the sign. In r²SCAN, PBEsol and RPBE the migration barrier is lower along the boundary. They span 0.25 eV, or 22% of the largest.", "with_the_segregation_energy_counted": {"about": "That difference plus the segregation energy is the change in the activation energy of the flux that this defect carries, while it's dilute and in equilibrium with the perfect crystal. A strongly bound one soon fills its sites, and then gains less. Another defect may carry more.", "easiest_direction_less_the_perfect_crystal_eV": {"r²SCAN": -3.34, "PBEsol": -3.19, "RPBE": -2.88}, "agreement": "The methods agree on the sign. In r²SCAN, PBEsol and RPBE that flux has a lower activation energy along the boundary. They span 0.46 eV, or 14% of the largest."}, "log10_rates": {"about": "The common logarithm of (kT/h) exp(−E/kT), per second, with that migration barrier as E. The prefactor is assumed, and entropies and correlation are left out, so it may be off by a few powers of ten. It's for a defect that is already there.", "at_100_C": {"easiest direction": {"r²SCAN": -22.5, "PBEsol": -25.5, "RPBE": -20.1, "spread": 5.4}, "perfect crystal": {"r²SCAN": -37.1, "PBEsol": -40.7, "RPBE": -31.9, "spread": 8.8}}, "at_400_C": {"easiest direction": {"r²SCAN": -6.5, "PBEsol": -8.1, "RPBE": -5.1, "spread": 3.0}, "perfect crystal": {"r²SCAN": -14.6, "PBEsol": -16.6, "RPBE": -11.7, "spread": 4.9}}}}, "structures": {"of": "Si in place of Ti, with one Ti vacancy, at the boundary, relaxed in r²SCAN", "cell_A": [[7.4815, -4.9627, 0.0], [7.4815, 4.9627, 0.0], [0.0, 0.0, 27.5795]], "boundary_at_z_A": 13.79, "symbols": "N N N N N N N N N N Ti Ti Ti Ti Ti Ti Ti Ti Ti Ti N N N N N N N N N N N N N N N N N N N N N N N N N N N N N N N N N N N N N N N N N N N N N N N N N N N N N N N N N N N N N N N N N N N N N N N N N N N N N N N N N N N N N N N N N N Ti Ti Ti Ti Ti Ti Ti Ti Ti Ti Ti Ti Ti Ti Ti Ti Ti Ti Ti Ti Ti Ti Ti Ti Ti Ti Ti Ti Ti Ti Ti Ti Ti Ti Ti Ti Ti Ti Ti Ti Ti Ti Ti Ti Ti Ti Ti Ti Ti Ti Ti Ti Ti Ti Ti Ti Ti Ti Ti Ti Ti Ti Ti Ti Ti Ti Ti Ti Ti Ti Ti Ti Ti Ti Ti Ti Ti Ti Ti Ti Ti Ti Ti Ti Ti Ti Ti Ti Si", "lowest_form_A": [[0.75, 2.04, 0.84], [2.24, 3.51, 26.06], [3.74, 2.04, 0.84], [5.24, 3.51, 26.06], [6.73, 2.04, 0.84], [8.23, 3.51, 26.06], [9.73, 2.04, 0.84], [11.22, 3.51, 26.06], [12.72, 2.04, 0.84], [14.22, 3.51, 26.06], [2.24, 3.29, 1.51], [0.75, 2.26, 26.55], [5.24, 3.29, 1.51], [3.74, 2.26, 26.55], [8.23, 3.29, 1.51], [6.73, 2.26, 26.55], [11.22, 3.29, 1.51], [9.73, 2.26, 26.55], [14.22, 3.29, 1.51], [12.72, 2.26, 26.55], [3.74, 4.63, 2.04], [2.24, 2.4, 3.28], [0.75, 0.14, 4.57], [3.74, 2.84, 5.88], [2.24, 0.6, 7.13], [2.25, 3.32, 8.41], [0.74, 1.06, 9.69], [3.74, 3.79, 10.91], [2.15, 1.42, 12.26], [3.89, 2.81, 14.54], [0.75, 0.3, 15.77], [2.27, 2.54, 17.0], [3.74, 4.8, 18.31], [0.75, 2.11, 19.62], [2.25, 4.36, 20.87], [2.24, 1.65, 22.15], [3.74, 3.92, 23.45], [0.75, 1.2, 24.75], [6.73, 4.63, 2.04], [5.24, 2.39, 3.28], [3.74, 0.14, 4.58], [6.74, 2.84, 5.88], [5.24, 0.6, 7.14], [5.24, 3.31, 8.4], [3.74, 1.06, 9.75], [6.73, 3.79, 10.91], [5.24, 1.51, 12.32], [6.59, 2.81, 14.54], [3.72, 0.26, 15.82], [5.24, 2.53, 17.07], [6.73, 4.8, 18.31], [3.74, 2.11, 19.64], [5.24, 4.36, 20.88], [5.24, 1.65, 22.15], [6.73, 3.92, 23.45], [3.74, 1.2, 24.75], [9.73, 4.63, 2.04], [8.23, 2.4, 3.28], [6.73, 0.14, 4.58], [9.73, 2.84, 5.88], [8.23, 0.6, 7.13], [8.22, 3.32, 8.41], [6.73, 1.06, 9.75], [9.72, 3.78, 11.04], [8.32, 1.42, 12.26], [9.68, 2.88, 14.61], [6.75, 0.26, 15.82], [8.2, 2.54, 17.0], [9.72, 4.8, 18.32], [6.73, 2.11, 19.64], [8.23, 4.36, 20.87], [8.23, 1.65, 22.15], [9.72, 3.92, 23.45], [6.73, 1.2, 24.75], [12.72, 4.63, 2.04], [11.22, 2.4, 3.28], [9.72, 0.14, 4.57], [12.72, 2.85, 5.87], [11.22, 0.62, 7.1], [11.22, 3.33, 8.4], [9.73, 1.06, 9.69], [12.72, 3.81, 11.06], [11.23, 1.44, 12.3], [12.72, 2.9, 14.63], [9.72, 0.3, 15.77], [11.21, 2.53, 17.04], [12.72, 4.79, 18.35], [9.72, 2.11, 19.62], [11.22, 4.36, 20.88], [11.22, 1.65, 22.14], [12.72, 3.92, 23.45], [9.73, 1.2, 24.75], [15.71, 4.63, 2.04], [14.21, 2.4, 3.28], [12.72, 0.14, 4.57], [15.71, 2.84, 5.88], [14.21, 0.62, 7.1], [14.21, 3.33, 8.4], [12.72, 1.07, 9.68], [15.72, 3.78, 11.04], [14.21, 1.44, 12.3], [15.75, 2.88, 14.61], [12.72, 0.3, 15.76], [14.23, 2.53, 17.04], [15.72, 4.8, 18.32], [12.72, 2.11, 19.62], [14.22, 4.36, 20.88], [14.22, 1.65, 22.14], [15.71, 3.92, 23.45], [12.72, 1.2, 24.75], [0.75, 0.98, 2.58], [3.74, 3.76, 3.98], [2.25, 1.5, 5.18], [2.24, 4.2, 6.48], [0.75, 1.95, 7.78], [3.77, 4.67, 8.99], [2.29, 2.49, 10.35], [0.68, 0.18, 11.45], [2.34, 1.67, 15.2], [3.76, 3.94, 16.31], [0.76, 1.19, 17.71], [2.25, 3.45, 18.92], [2.24, 0.75, 20.23], [3.74, 3.01, 21.53], [0.75, 0.33, 22.82], [2.24, 2.51, 24.06], [3.74, 4.76, 25.28], [3.74, 0.98, 2.58], [6.73, 3.76, 3.98], [5.24, 1.5, 5.17], [5.24, 4.2, 6.5], [3.74, 1.95, 7.8], [6.7, 4.67, 8.99], [5.24, 2.51, 10.34], [3.7, 0.33, 11.62], [5.24, 1.53, 15.39], [6.71, 3.94, 16.31], [3.73, 1.18, 17.76], [5.24, 3.44, 18.94], [5.24, 0.74, 20.24], [6.73, 3.01, 21.53], [3.74, 0.33, 22.82], [5.24, 2.51, 24.07], [6.73, 4.76, 25.28], [6.73, 0.98, 2.58], [9.72, 3.76, 3.98], [8.22, 1.5, 5.18], [8.24, 4.2, 6.48], [6.73, 1.95, 7.8], [9.72, 4.63, 9.09], [8.19, 2.49, 10.35], [6.77, 0.33, 11.62], [9.7, 2.64, 12.75], [8.14, 1.67, 15.2], [9.7, 3.95, 16.32], [6.75, 1.18, 17.76], [8.22, 3.45, 18.92], [8.23, 0.75, 20.23], [9.73, 3.01, 21.53], [6.73, 0.33, 22.82], [8.23, 2.51, 24.06], [9.73, 4.76, 25.28], [9.73, 0.98, 2.58], [12.72, 3.76, 3.98], [11.22, 1.5, 5.19], [11.22, 4.22, 6.5], [9.72, 1.95, 7.78], [12.72, 4.65, 9.14], [11.23, 2.46, 10.3], [9.8, 0.18, 11.45], [12.72, 2.68, 12.76], [11.21, 1.64, 15.27], [12.72, 3.9, 16.37], [9.72, 1.19, 17.71], [11.22, 3.44, 18.93], [11.22, 0.75, 20.23], [12.72, 3.01, 21.53], [9.73, 0.33, 22.82], [11.22, 2.51, 24.06], [12.72, 4.76, 25.28], [12.72, 0.99, 2.57], [15.71, 3.76, 3.98], [14.22, 1.5, 5.19], [14.22, 4.22, 6.5], [12.72, 1.98, 7.78], [15.72, 4.63, 9.09], [14.21, 2.46, 10.3], [12.72, 0.1, 11.57], [15.73, 2.64, 12.75], [14.23, 1.64, 15.26], [15.74, 3.95, 16.32], [12.72, 1.17, 17.72], [14.22, 3.44, 18.93], [14.21, 0.75, 20.23], [15.71, 3.01, 21.53], [12.72, 0.33, 22.82], [14.22, 2.51, 24.06], [15.71, 4.76, 25.28], [5.24, 3.04, 13.34]], "top_of_the_easiest_route_A": [[0.75, 2.04, 0.84], [2.24, 3.51, 26.06], [3.74, 2.04, 0.84], [5.24, 3.51, 26.06], [6.73, 2.04, 0.84], [8.23, 3.51, 26.06], [9.73, 2.04, 0.84], [11.22, 3.51, 26.06], [12.72, 2.04, 0.84], [14.22, 3.51, 26.06], [2.24, 3.29, 1.51], [0.75, 2.26, 26.55], [5.24, 3.29, 1.51], [3.74, 2.26, 26.55], [8.23, 3.29, 1.51], [6.73, 2.26, 26.55], [11.22, 3.29, 1.51], [9.73, 2.26, 26.55], [14.22, 3.29, 1.51], [12.72, 2.26, 26.55], [3.74, 4.63, 2.03], [2.25, 2.4, 3.28], [0.76, 0.15, 4.56], [3.75, 2.85, 5.86], [2.26, 0.61, 7.12], [2.26, 3.32, 8.4], [0.76, 1.06, 9.66], [3.8, 3.78, 10.92], [2.14, 1.41, 12.18], [3.66, 2.84, 14.65], [0.72, 0.25, 15.79], [2.24, 2.51, 17.08], [3.73, 4.78, 18.34], [0.74, 2.1, 19.66], [2.23, 4.35, 20.89], [2.24, 1.64, 22.16], [3.73, 3.91, 23.47], [0.74, 1.2, 24.76], [6.74, 4.63, 2.03], [5.24, 2.4, 3.27], [3.75, 0.15, 4.56], [6.74, 2.85, 5.85], [5.25, 0.61, 7.13], [5.25, 3.32, 8.38], [3.78, 1.06, 9.71], [6.72, 3.79, 10.94], [4.98, 0.2, 13.14], [6.66, 2.16, 13.95], [3.71, 0.24, 15.85], [5.24, 2.53, 17.07], [6.72, 4.77, 18.35], [3.73, 2.09, 19.66], [5.22, 4.36, 20.92], [5.23, 1.64, 22.16], [6.73, 3.91, 23.46], [3.74, 1.2, 24.76], [9.73, 4.63, 2.03], [8.23, 2.4, 3.27], [6.74, 0.15, 4.57], [9.74, 2.85, 5.86], [8.24, 0.61, 7.13], [8.24, 3.32, 8.39], [6.75, 1.1, 9.74], [9.72, 3.78, 11.0], [8.47, 1.48, 12.15], [9.67, 2.81, 14.63], [6.68, 0.25, 15.85], [8.18, 2.49, 16.98], [9.72, 4.77, 18.35], [6.72, 2.09, 19.64], [8.22, 4.34, 20.89], [8.22, 1.64, 22.15], [9.72, 3.91, 23.46], [6.73, 1.2, 24.75], [12.72, 4.63, 2.03], [11.23, 2.4, 3.28], [9.73, 0.15, 4.56], [12.73, 2.85, 5.87], [11.23, 0.62, 7.09], [11.24, 3.34, 8.38], [9.74, 1.06, 9.67], [12.71, 3.75, 10.89], [11.29, 1.51, 12.27], [12.74, 2.81, 14.68], [9.72, 0.15, 15.55], [11.19, 2.5, 17.04], [12.71, 4.78, 18.35], [9.71, 2.08, 19.62], [11.21, 4.34, 20.89], [11.21, 1.64, 22.15], [12.71, 3.91, 23.46], [9.72, 1.2, 24.76], [15.71, 4.63, 2.03], [14.22, 2.4, 3.28], [12.72, 0.15, 4.56], [15.72, 2.85, 5.87], [14.23, 0.62, 7.09], [14.23, 3.35, 8.39], [12.73, 1.07, 9.67], [15.77, 3.74, 10.97], [14.19, 1.5, 12.25], [15.85, 2.93, 14.59], [12.73, 0.26, 15.79], [14.2, 2.51, 17.07], [15.69, 4.79, 18.33], [12.7, 2.1, 19.65], [14.2, 4.35, 20.89], [14.21, 1.64, 22.15], [15.71, 3.91, 23.46], [12.72, 1.2, 24.75], [0.75, 0.99, 2.57], [3.74, 3.76, 3.96], [2.25, 1.51, 5.16], [2.25, 4.2, 6.48], [0.76, 1.96, 7.77], [3.74, 4.68, 8.98], [2.37, 2.45, 10.32], [2.31, -2.28, 12.75], [2.25, 1.52, 15.37], [3.87, 3.83, 16.46], [0.75, 1.16, 17.78], [2.24, 3.41, 18.96], [2.23, 0.73, 20.27], [3.73, 3.0, 21.55], [0.74, 0.32, 22.84], [2.24, 2.5, 24.07], [3.74, 4.76, 25.29], [3.74, 0.98, 2.57], [6.74, 3.76, 3.98], [5.24, 1.51, 5.17], [5.25, 4.21, 6.48], [3.76, 1.96, 7.78], [6.74, 4.66, 8.96], [5.27, 2.54, 10.27], [3.68, 0.22, 11.6], [6.56, 0.94, 12.26], [5.11, 1.34, 14.68], [6.72, 3.97, 16.51], [3.75, 1.18, 17.76], [5.22, 3.45, 19.02], [5.23, 0.72, 20.24], [6.73, 3.0, 21.54], [3.74, 0.32, 22.83], [5.23, 2.5, 24.08], [6.73, 4.76, 25.29], [6.74, 0.98, 2.57], [9.74, 3.76, 3.98], [8.24, 1.51, 5.16], [8.25, 4.21, 6.47], [6.75, 1.98, 7.75], [9.76, 4.65, 9.06], [8.23, 2.44, 10.32], [5.23, -2.04, 12.75], [8.06, 1.6, 15.11], [9.65, 3.85, 16.34], [6.67, 1.22, 17.7], [8.22, 3.4, 18.95], [8.22, 0.72, 20.23], [9.72, 3.0, 21.54], [6.72, 0.32, 22.83], [8.22, 2.5, 24.07], [9.72, 4.76, 25.29], [9.73, 0.99, 2.57], [12.73, 3.76, 3.97], [11.23, 1.51, 5.18], [11.24, 4.22, 6.48], [9.72, 1.96, 7.75], [12.77, 4.7, 9.13], [11.2, 2.43, 10.27], [9.81, 0.1, 11.54], [15.75, 2.66, 12.64], [11.27, 1.66, 15.26], [12.68, 3.93, 16.4], [9.69, 1.16, 17.71], [11.19, 3.41, 18.93], [11.2, 0.72, 20.23], [12.7, 3.0, 21.55], [9.72, 0.33, 22.83], [11.22, 2.5, 24.07], [12.72, 4.76, 25.29], [12.72, 0.99, 2.56], [15.72, 3.76, 3.98], [14.23, 1.51, 5.18], [14.23, 4.22, 6.5], [12.72, 1.98, 7.78], [15.72, 4.66, 9.13], [14.23, 2.51, 10.28], [12.74, 0.24, 11.46], [15.63, 0.19, 11.41], [14.23, 1.61, 15.3], [15.66, 3.88, 16.43], [12.71, 1.18, 17.74], [14.21, 3.44, 18.95], [14.2, 0.72, 20.23], [15.7, 3.0, 21.54], [12.71, 0.32, 22.82], [14.21, 2.5, 24.07], [15.71, 4.76, 25.29], [2.4, 3.96, 14.17]]}, "notes_on_the_results": {"doubts": ["For Si in place of Ti, with one Ti vacancy, at the boundary: the final single point at its highest point along [33-2] is magnetic, which lowers it by 0.06 eV in r²SCAN, and it wasn't relaxed in that state."]}, "run_times": ["search for forms and paths on the learned potential PET-MAD (199 atoms): 10,412 s on 16 vCPUs (AMD EPYC).", "force constants on the learned potential PET-MAD, from which DFT's optimiser starts, 14 runs (199 atoms): 53 to 259 s each on 8 vCPUs (AMD EPYC, Intel Xeon).", "r²SCAN relaxations of forms, paths and saddles in the DFT code, 18 runs (199 atoms): 16 to 215 s each on one H100.", "search for forms and paths on the learned potential PET-MAD, 15 runs (127 to 199 atoms): 2 to 2,015 s each on 8 vCPUs (AMD EPYC, Intel Xeon).", "r²SCAN single point, with a search for lower electronic states, in the DFT code, 13 runs (199 to 200 atoms): 74 to 122 s each on one H100.", "PBEsol stresses of the perfect crystal, for its lattice, in the DFT code (2 atoms): 5 s on 16 vCPUs (AMD EPYC).", "PBEsol single point, with a search for lower electronic states, in the DFT code, 5 runs (199 to 200 atoms): 31 to 48 s each on one H100.", "RPBE stresses of the perfect crystal, for its lattice, in the DFT code (2 atoms): 5 s on 16 vCPUs (AMD EPYC).", "RPBE single point, with a search for lower electronic states, in the DFT code, 5 runs (199 to 200 atoms): 33 to 58 s each on one H100.", "r²SCAN relaxations of forms, paths and saddles in the DFT code, 6 runs (127 atoms): 320 to 1,824 s each on 8 vCPUs (AMD EPYC).", "r²SCAN single point, with a search for lower electronic states, in the DFT code, 4 runs (127 to 128 atoms): 266 to 416 s each on 16 vCPUs (AMD EPYC).", "PBEsol single point, with a search for lower electronic states, in the DFT code, 2 runs (127 atoms): 20 to 23 s each on one H200.", "RPBE single point, with a search for lower electronic states, in the DFT code, 2 runs (127 atoms): 18 to 23 s each on one H200.", "PBEsol single point, with a search for lower electronic states, in the DFT code (128 atoms): 151 s on 16 vCPUs (AMD EPYC).", "RPBE single point, with a search for lower electronic states, in the DFT code (128 atoms): 141 s on 16 vCPUs (AMD EPYC)."]}